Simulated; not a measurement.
{"formula": "Cs2TlCrBr6", "space_group": "Fm-3m", "property": "effective masses", "method": {"name": "r²SCAN+U+rVV10 without spin–orbit coupling or phonons, as the bare bands' conductivity masses, averaged over each edge's carriers at 300 K", "program": "The DFT code and BoltzTraP2 26.3.1"}, "notes": ["The distance to the next band is the least at one k-point, among the states within 0.1 eV of the edge.", "The masses are averaged over magnetic domains.", "Spin–orbit coupling on its heavy atoms can change the masses markedly.", "The moments are held in their order, which a real crystal may have lost at 300 K. Another order, even of nearly the same energy, can halve or double a heavy mass.", "These masses can depend strongly on the U, and with the same U two codes differed by a quarter in one of our tests. Real carriers in such a crystal may hop as small polarons, which are left out.", "The remaining notes are on the crystal's structure and ground state.", "In our tests on five chlorides and bromides, the gap in r²SCAN with a U was up to 1.5 eV too narrow.", "With spin–orbit coupling a gap in r²SCAN+U+rVV10 is usually too narrow, so it needn't be nearer the real one than the gap without.", "r²SCAN+U+rVV10 can choose the wrong magnetic order, or give one to a crystal that really has none."], "caution": "Some of these results are doubtful; see the notes after them.", "values": {"electron_mass_mₑ": 5.5, "electron_density_of_states_mass_mₑ": 13, "effective_density_of_conduction_states_at_300_K_per_cm3": 1.1e+21, "distance_to_the_next_conduction_band_of_its_spin_eV": 0.0, "hole_mass_mₑ": 0.57, "hole_density_of_states_mass_mₑ": 1.3, "effective_density_of_valence_states_at_300_K_per_cm3": 3.7e+19, "distance_to_the_next_valence_band_of_its_spin_eV": 0.33}, "structure": {"cell": {"a": 11.178}, "sites": [["Cs", "8c", 0.25, 0.25, 0.25], ["Tl", "4a", 0, 0, 0], ["Cr", "4b", 0.5, 0.5, 0.5], ["Br", "24e", 0.2747, 0, 0]], "relaxed_in": "r²SCAN+U+rVV10 (U = 1 eV on Cr)", "starting_structure": "a calculated one from the Alexandria database"}, "ground_state": {"method": "r²SCAN+U+rVV10", "program": "dft", "energy_above_hull_meV_per_atom": 21, "magnetic_order": "antiferromagnetic"}, "notes_on_the_results": {"notes": ["The magnetic cell is twice as large as the crystal's primitive cell. That folds the bands, so the next band can be the same one, brought from another wavevector."], "on_the_method": {"known_error": "We have no test on magnets or on bands as narrow as its electrons', whose masses depend strongly on the functional and the U, and whose real carriers often hop as small polarons."}}, "run_times": {"this_property": ["r²SCAN+U+rVV10 single point with band energies, 7 runs (20 atoms, 64 k-points, spin-polarised): from 11 s (bands at 1 k-point) to 5.2 min (bands at 320 k-points) on 16 vCPUs, summing to 14 min.", "BoltzTraP2, band interpolation and Boltzmann transport (20 atoms, 12 bands, 357 irreducible k-points): 10 s on 4 vCPUs (AMD EPYC).", "Together these used 3.7 vCPU-hours."]}}